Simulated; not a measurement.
{"formula": "SrAu2SnSe4", "space_group": "I222", "property": "self-trapping of a carrier as a small polaron", "of": {"carrier": "hole"}, "method": {"name": "r²SCAN+rVV10 supercell at one k-point, searched from several distortions in PBEsol, with the carrier's self-interaction avoided by taking its energy from an orbital of the distorted, neutral cell and its forces from a run with a twentieth of it", "program": "VASP 6.6.1, with our DFT code for the permittivities", "known_error": "In 34 cases in oxides and halides, of which only three were free holes, it agreed with measurement on whether a carrier traps itself."}, "notes": ["A starting distortion around a single atom was calculated for Au and Se, and for no other element.", "The values leave out spin–orbit coupling."], "caution": "The crystal's structure or ground state is in some doubt; see the notes after the results.", "structure": {"cell": {"a": 6.806, "b": 7.849, "c": 8.288}, "sites": [["Sr", "2a", 0, 0, 0], ["Au", "4h", 0.5, 0.3105, 0], ["Sn", "2d", 0, 0.5, 0], ["Se", "8k", 0.2136, 0.3077, 0.1776]], "relaxed_in": "r²SCAN+rVV10", "starting_structure": "a calculated one, made by putting other elements into a structure from the Materials Project or the Crystallography Open Database and relaxing it with the learned potential PET-OMat"}, "values": {"trapping_energy_eV": 0.0}, "ground_state": {"method": "r²SCAN+rVV10", "program": "our DFT code", "energy_above_hull_meV_per_atom": 54, "magnetic_order": "none"}, "notes_on_the_results": {"notes": ["The supercell has 48 atoms, and its images lie 11.4 Å apart. In that cell, at one mean-value k-point, away from Γ, VASP relaxed five starting distortions with PBEsol, in which none bound the hole, and then the likeliest of them with r²SCAN+rVV10. In r²SCAN+rVV10, at that k-point, the undistorted cell's highest filled orbital is 69% on Au and 30% on Se, counting only what lies within spheres about the atoms.", "No self-trapped hole was found. From the likeliest starting structure it spread too far to count as localised in both functionals, even when the forces that it exerts on the atoms were artificially increased. So the trapping energy is given as 0. A large polaron, wider than the cell, isn't ruled out.", "The remaining notes are on the crystal's structure and ground state.", "At its size, the gap in r²SCAN+rVV10 is typically 20 to 40% too narrow, by our tests, and can be under half the real one."]}, "run_times": {"this_property": ["Our DFT code, r²SCAN single point, 2 runs (8 atoms): 11 s (45 k-points) and 18 s (192 k-points) on 4 vCPUs (AMD EPYC).", "Our DFT code, r²SCAN single point with band energies, 2 runs (8 atoms, 108 k-points): 18 s (bands at 8 k-points) and 38 s (bands at 95 k-points) on 4 vCPUs (AMD EPYC).", "Our DFT code, r²SCAN DFPT Γ-point phonons, permittivity and Born charges with their ground state (8 atoms, 108 k-points, further k-points of its own for the field's response): 93 s on 16 vCPUs (Intel Xeon).", "Our DFT code, r²SCAN DFPT Γ-point phonons with their ground state (8 atoms, 384 k-points): 3.1 min on 16 vCPUs (Intel Xeon)."]}}